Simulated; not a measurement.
{"series": "On fluorides and fluorinated surfaces, a metal atom takes as many tfac as its valence", "what_changes": "the surface", "about": "These values are gathered from the members' own records, and the series may have further members that aren't given here. A pair of members is compared in the methods that have both. The methods disagree on it if two put it in opposite orders, each by more than any stated margin, and it's otherwise too close to tell if one is within that margin. Signs are counted likewise. A percentage is null where the mean size is within the margin. Agreement between methods doesn't show that they're right.", "quantities": [{"quantity": "the energy to take up the last ligand from its acid, in eV", "methods_and_checks": ["A model of a step in thermal atomic layer etching. Materials and reagents are varied systematically, so this pair needn't be a known or workable etch. Each value is the energy of its equation's right side less the left, so a large positive one is a very unfavourable step. What isn't in square brackets is a gas. Each gas is the one written molecule, though some would condense or form dimers, as those of Al and Ga do strongly. Plane-wave PAW DFT, with no zero-point terms. Learned potentials proposed the structures, r²SCAN+rVV10 converged them, and any other method is a single point on those. RPBE has no dispersion term, so can put a state that dispersion binds, as it does a large adsorbed molecule, far too high. This sort missed our check against the temperatures at which chlorosilanes and TiCl₄ begin to etch fluoride powders, which tests only an order. Over 17 cases, the energy of an atom's whole removal from one flat face in r²SCAN+rVV10 put 28 of 38 like pairs (74%) in the measured order, where the mark was 75% and chance gives 50%. Those cases rest on seven slabs, and no other ligand or sort of surface was tested. With two or more ligands on the atom, one search alone can miss a far lower form. "], "members": [{"member": "GaF₃(01-12) at its fivefold site", "note": "[Ga with 2 tfac] + Htfac → [Ga with 3 tfac] + HF. tfac is trifluoroacetylacetonate. By a learned potential, the surface with 3 tfac on its Ga atom and 3 F fewer is metastable by about 3.4 eV.", "r²SCAN+rVV10": 1.02, "HSE06-D3(BJ)": 1.08, "rev-vdW-DF2": 1.05, "RPBE": 1.62, "ωB97M-V": 0.88}, {"member": "HfF₄(100)", "note": "[Hf with 3 tfac] + Htfac → [Hf with 4 tfac] + HF. With 4 tfac, the Hf atom has moved 2.8 Å from its site, and is already partly removed. tfac is trifluoroacetylacetonate. By a learned potential, the surface with 4 tfac on its Hf atom and 4 F fewer is metastable by about 0.9 eV. Its own record lists a doubt.", "r²SCAN+rVV10": 0.79, "HSE06-D3(BJ)": 0.96, "rev-vdW-DF2": 0.72, "RPBE": 1.84, "ωB97M-V": 0.53}, {"member": "InF₃(01-12)", "note": "[In with 2 tfac] + Htfac → [In with 3 tfac] + HF. With 2 tfac, 1 of the surface's own F has gone to a new site, and that state's energy includes this, on which the methods can differ much. With 3 tfac, the In atom has moved 5.3 Å from its site, and is already partly removed. tfac is trifluoroacetylacetonate. By a learned potential, the surface with 3 tfac on its In atom and 3 F fewer is metastable by about 0.4 eV. Its own record lists a doubt.", "HSE06-D3(BJ)": 0.8, "rev-vdW-DF2": 0.56, "ωB97M-V": 0.38}, {"member": "LaF₃(0001)", "note": "[La with 2 tfac] + Htfac → [La with 3 tfac] + HF. With 3 tfac, a ligand is mainly bonded to a neighbouring La atom. tfac is trifluoroacetylacetonate. By a learned potential, the surface with 3 tfac on its La atom and 3 F fewer is metastable by about 0.9 eV. Its own record lists a doubt.", "r²SCAN+rVV10": 0.51, "rev-vdW-DF2": 0.57, "ωB97M-V": 0.38}, {"member": "LiF(100)", "note": "[surface] + Htfac → [Li with 1 tfac] + HF. tfac is trifluoroacetylacetonate.", "r²SCAN+rVV10": 0.88, "rev-vdW-DF2": 0.91, "RPBE": 1.25, "ωB97M-V": 0.8}, {"member": "MgF₂(110)", "note": "No reliable value was found."}, {"member": "ScF₃(100) at its fivefold site", "note": "[Sc with 2 tfac] + Htfac → [Sc with 3 tfac] + HF. With 3 tfac, the Sc atom has moved 2.8 Å from its site, and is already partly removed. tfac is trifluoroacetylacetonate. By a learned potential, the surface with 3 tfac on its Sc atom and 3 F fewer is metastable by about 2.7 eV. Its own record lists a doubt.", "r²SCAN+rVV10": 0.84, "HSE06-D3(BJ)": 1.04, "rev-vdW-DF2": 1.01, "RPBE": 1.73}, {"member": "SnF₄(001)", "note": "[Sn with 3 tfac] + Htfac → [Sn with 4 tfac] + HF. With 3 tfac, the Sn atom has moved 2.4 Å from its site, and is already partly removed. On the surface SnC₂₀H₁₆O₈F₁₂ is held as a cation, with a Bader charge of +0.4. With 4 tfac, the Sn atom has moved 5.5 Å from its site, and is already partly removed. tfac is trifluoroacetylacetonate. By a learned potential, the surface with 3 tfac on its Sn atom and 3 F fewer is metastable by about 0.8 eV. Its own record lists a doubt.", "r²SCAN+rVV10": 0.15, "HSE06-D3(BJ)": -0.07, "rev-vdW-DF2": 0.11, "RPBE": 0.31, "ωB97M-V": 0.02}, {"member": "ZnF₂(110)", "note": "[Zn with 1 tfac] + Htfac → [Zn with 2 tfac] + HF. With 2 tfac, 1 of the surface's own F has gone to a new site, and that state's energy includes this, on which the methods can differ much. With 2 tfac, a ligand is mainly bonded to a neighbouring Zn atom. tfac is trifluoroacetylacetonate. By a learned potential, the surface with 2 tfac on its Zn atom and 2 F fewer is metastable by about 0.9 eV.", "r²SCAN+rVV10": -0.08, "rev-vdW-DF2": 0.17, "RPBE": 1.87, "ωB97M-V": -0.05}, {"member": "fluorinated bixbyite In₂O₃(111), with 3.4 F per nm²", "note": "[In with 2 tfac] + Htfac → [In with 3 tfac] + HF. With 2 tfac, 2 of the surface's own F have gone to new sites, and that state's energy includes this, on which the methods can differ much. With 3 tfac, 3 of the surface's own F have gone to new sites, and that state's energy includes this, on which the methods can differ much. tfac is trifluoroacetylacetonate. By a learned potential, the surface with 2 tfac on its In atom and 2 F fewer is metastable by about 1.1 eV.", "r²SCAN+rVV10": 0.48, "rev-vdW-DF2": 0.71, "RPBE": 2.11, "ωB97M-V": 0.36}, {"member": "fluorinated monoclinic HfO₂(-111), with 18.3 F per nm²", "note": "[Hf with 3 tfac] + Htfac → [Hf with 4 tfac] + HF. It starts from a rebuilt surface, 1.19 eV below the prepared one in r²SCAN+rVV10, in which the Hf atom has already come out onto the surface, 6.3 Å from its site, and has 6 F as neighbours. An O and an F have also traded sites 8 Å from that atom, which gives 0.2 eV of that gain. With 3 tfac, 1 of the surface's own O has changed site. That state's energy includes this, on which the methods can differ much. With 3 tfac, the Hf atom has moved 6.6 Å from its place in the rebuilt surface. With 4 tfac, 1 of the surface's own O has changed site. That state's energy includes this, on which the methods can differ much. With 4 tfac, the Hf atom has moved 6.5 Å from its place in the rebuilt surface. With 4 tfac, a ligand is mainly bonded to a neighbouring Hf atom. tfac is trifluoroacetylacetonate. The whole face can rebuild to a lower form. Its own record lists a doubt.", "r²SCAN+rVV10": 0.42, "rev-vdW-DF2": 0.61, "ωB97M-V": 0.3}, {"member": "fluorinated monoclinic ZrO₂(-111), with 18.0 F per nm²", "note": "[Zr with 3 tfac] + Htfac → [Zr with 4 tfac] + HF. It starts from a rebuilt surface, 0.85 eV below the prepared one in r²SCAN+rVV10, in which the Zr atom has already come out onto the surface, 6.4 Å from its site, and has 6 F as neighbours. An O and an F have also traded sites 8 Å from that atom, which gives 0.2 eV of that gain. With 3 tfac, 1 of the surface's own O has changed site. That state's energy includes this, on which the methods can differ much. With 3 tfac, the Zr atom has moved 6.6 Å from its place in the rebuilt surface. With 4 tfac, 1 of the surface's own O has changed site. That state's energy includes this, on which the methods can differ much. With 4 tfac, the Zr atom has moved 6.6 Å from its place in the rebuilt surface. With 4 tfac, a ligand is mainly bonded to a neighbouring Zr atom. tfac is trifluoroacetylacetonate. By a learned potential, the surface with 4 tfac on its Zr atom and 4 F fewer is metastable by about 0.5 eV. The whole face can rebuild to a lower form. Its own record lists a doubt.", "r²SCAN+rVV10": 0.39, "HSE06-D3(BJ)": 0.64, "rev-vdW-DF2": 0.58, "ωB97M-V": 0.31}, {"member": "fluorinated rutile SnO₂(110), with 9.3 F per nm²", "note": "[Sn with 3 tfac] + Htfac → [Sn with 4 tfac] + HF. With 3 tfac, 2 of the surface's own O have changed site. That state's energy includes this, on which the methods can differ much. With 3 tfac, the Sn atom has moved 6.3 Å from its site, and is already partly removed. With 4 tfac, 2 of the surface's own O have changed site. That state's energy includes this, on which the methods can differ much. With 4 tfac, the Sn atom has moved 5.7 Å from its site, and is already partly removed. tfac is trifluoroacetylacetonate. By a learned potential, the surface with 4 tfac on its Sn atom and 4 F fewer is metastable by about 0.2 eV. Its own record lists a doubt.", "r²SCAN+rVV10": 0.56, "HSE06-D3(BJ)": 0.7, "ωB97M-V": 0.4}, {"member": "fluorinated wurtzite ZnO(10-10), with 11.9 F per nm²", "note": "[Zn with 1 tfac] + Htfac → [Zn with 2 tfac] + HF. With 1 tfac, 1 of the surface's own O has changed site. That state's energy includes this, on which the methods can differ much. With 2 tfac, 1 of the surface's own F has gone to a new site, and that state's energy includes this, on which the methods can differ much. tfac is trifluoroacetylacetonate. The whole face can rebuild to a lower form. Its own record lists a doubt.", "r²SCAN+rVV10": -0.21, "HSE06-D3(BJ)": 0.06, "ωB97M-V": -0.2}, {"member": "fluorinated β-Ga₂O₃(010), with 11.6 F per nm²", "note": "[Ga with 2 tfac] + Htfac → [Ga with 3 tfac] + HF. With 3 tfac, a ligand is mainly bonded to a neighbouring Ga atom. tfac is trifluoroacetylacetonate. By a learned potential, the surface with 3 tfac on its Ga atom and 3 F fewer is metastable by about 1.6 eV. The whole face can rebuild to a lower form. Its own record lists a doubt.", "r²SCAN+rVV10": 0.58, "HSE06-D3(BJ)": 0.69, "ωB97M-V": 0.33}, {"member": "α-AlF₃(01-12) at its fivefold site", "note": "[Al with 2 tfac] + Htfac → [Al with 3 tfac] + HF. tfac is trifluoroacetylacetonate. By a learned potential, the surface with 3 tfac on its Al atom and 3 F fewer is metastable by about 2.5 eV.", "r²SCAN+rVV10": 1.16, "HSE06-D3(BJ)": 1.32, "rev-vdW-DF2": 1.2}, {"member": "α-AlF₃(01-12) at its sixfold site", "note": "[Al with 2 tfac] + Htfac → [Al with 3 tfac] + HF. With 3 tfac, the Al atom has moved 2.1 Å from its site, and is already partly removed. tfac is trifluoroacetylacetonate. By a learned potential, the surface with 3 tfac on its Al atom and 3 F fewer is metastable by about 1.5 eV. Its own record lists a doubt.", "r²SCAN+rVV10": 1.03, "HSE06-D3(BJ)": 0.85, "rev-vdW-DF2": 0.97, "RPBE": 1.37, "ωB97M-V": 0.88}, {"member": "α-AlF₃(01-12) with one added AlF₃ unit", "note": "[Al with 2 tfac] + Htfac → [Al with 3 tfac] + HF. tfac is trifluoroacetylacetonate. By a learned potential, the surface with 3 tfac on its Al atom and 3 F fewer is metastable by about 0.9 eV.", "r²SCAN+rVV10": -0.18, "HSE06-D3(BJ)": -0.08, "rev-vdW-DF2": 0.0, "RPBE": 1.02, "ωB97M-V": -0.27}, {"member": "β-ZrF₄(100)", "note": "[Zr with 3 tfac] + Htfac → [Zr with 4 tfac] + HF. With 4 tfac, the Zr atom has moved 2.8 Å from its site, and is already partly removed. tfac is trifluoroacetylacetonate. By a learned potential, the surface with 4 tfac on its Zr atom and 4 F fewer is metastable by about 1.1 eV. Its own record lists a doubt.", "r²SCAN+rVV10": 0.69, "HSE06-D3(BJ)": 0.89, "rev-vdW-DF2": 0.6, "RPBE": 1.63, "ωB97M-V": 0.47}, {"member": "β-ZrF₄(100) with one added ZrF₄ unit", "note": "[Zr with 3 tfac] + Htfac → [Zr with 4 tfac] + HF. It starts from a rebuilt surface, 0.06 eV below the prepared one in r²SCAN+rVV10, in which the Zr atom has 6 F as neighbours. HSE06-D3(BJ), rev-vdW-DF2 and above all RPBE put the prepared surface below the rebuilt one, which shifts their values wherever only one side is rebuilt. With 3 tfac, 1 of the surface's own F has gone to a new site, and that state's energy includes this, on which the methods can differ much. With 4 tfac, the Zr atom has moved 2.2 Å from its place in the rebuilt surface, and is already partly removed. tfac is trifluoroacetylacetonate. By a learned potential, the surface with 4 tfac on its Zr atom and 4 F fewer is metastable by about 0.2 eV. Its own record lists a doubt.", "r²SCAN+rVV10": 0.33, "HSE06-D3(BJ)": 0.4, "RPBE": 1.62, "ωB97M-V": 0.21}]}, {"quantity": "the energy for the atom to leave with its ligands, in eV", "methods_and_checks": ["A model of a step in thermal atomic layer etching. Materials and reagents are varied systematically, so this pair needn't be a known or workable etch. Each value is the energy of its equation's right side less the left, so a large positive one is a very unfavourable step. What isn't in square brackets is a gas. Each gas is the one written molecule, though some would condense or form dimers, as those of Al and Ga do strongly. Plane-wave PAW DFT, with no zero-point terms. Learned potentials proposed the structures, r²SCAN+rVV10 converged them, and any other method is a single point on those. RPBE has no dispersion term, so can put a state that dispersion binds, as it does a large adsorbed molecule, far too high. This sort missed our check against the temperatures at which chlorosilanes and TiCl₄ begin to etch fluoride powders, which tests only an order. Over 17 cases, the energy of an atom's whole removal from one flat face in r²SCAN+rVV10 put 28 of 38 like pairs (74%) in the measured order, where the mark was 75% and chance gives 50%. Those cases rest on seven slabs, and no other ligand or sort of surface was tested. With two or more ligands on the atom, one search alone can miss a far lower form. "], "members": [{"member": "GaF₃(01-12) at its fivefold site", "note": "[Ga with 3 tfac] → [vacancy] + Ga(tfac)₃. By a learned potential, the surface with 3 tfac on its Ga atom and 3 F fewer is metastable by about 3.4 eV. In r²SCAN+rVV10 the vacancy can heal by 1.1 eV.", "r²SCAN+rVV10": 3.04, "HSE06-D3(BJ)": 2.22, "RPBE": -1.72, "ωB97M-V": 3.0}, {"member": "HfF₄(100)", "note": "[Hf with 4 tfac] → [vacancy] + Hf(tfac)₄. With 4 tfac, the Hf atom has moved 2.8 Å from its site, and is already partly removed. By a learned potential, the surface with 4 tfac on its Hf atom and 4 F fewer is metastable by about 0.9 eV. Its own record lists a doubt.", "r²SCAN+rVV10": 3.68, "HSE06-D3(BJ)": 2.81, "RPBE": -2.99, "ωB97M-V": 3.91}, {"member": "InF₃(01-12)", "note": "[In with 3 tfac] → [vacancy] + In(tfac)₃. With 3 tfac, the In atom has moved 5.3 Å from its site, and is already partly removed. By a learned potential, the surface with 3 tfac on its In atom and 3 F fewer is metastable by about 0.4 eV. Its own record lists a doubt.", "r²SCAN+rVV10": 2.85, "HSE06-D3(BJ)": 2.11, "rev-vdW-DF2": 1.94, "RPBE": -1.56, "ωB97M-V": 2.77}, {"member": "LaF₃(0001)", "note": "[La with 3 tfac] → [vacancy] + La(tfac)₃. With 3 tfac, a ligand is mainly bonded to a neighbouring La atom. By a learned potential, the surface with 3 tfac on its La atom and 3 F fewer is metastable by about 0.9 eV. Its own record lists a doubt.", "r²SCAN+rVV10": 5.16, "HSE06-D3(BJ)": 4.62, "rev-vdW-DF2": 3.98, "RPBE": -1.07, "ωB97M-V": 5.45}, {"member": "LiF(100)", "note": "[Li with 1 tfac] → [vacancy] + Li(tfac).", "r²SCAN+rVV10": 2.43, "HSE06-D3(BJ)": 2.65, "rev-vdW-DF2": 2.1, "RPBE": 1.19, "ωB97M-V": 2.35}, {"member": "MgF₂(110)", "note": "No reliable value was found."}, {"member": "ScF₃(100) at its fivefold site", "note": "[Sc with 3 tfac] → [vacancy] + Sc(tfac)₃. With 3 tfac, the Sc atom has moved 2.8 Å from its site, and is already partly removed. By a learned potential, the surface with 3 tfac on its Sc atom and 3 F fewer is metastable by about 2.7 eV. In r²SCAN+rVV10 the vacancy can heal by 0.5 eV. Its own record lists a doubt.", "r²SCAN+rVV10": 3.45, "HSE06-D3(BJ)": 3.35, "rev-vdW-DF2": 2.81, "RPBE": 0.34, "ωB97M-V": 3.46}, {"member": "SnF₄(001)", "note": "[Sn with 4 tfac] → [vacancy] + Sn(tfac)₄. On the surface SnC₂₀H₁₆O₈F₁₂ is held as a cation, with a Bader charge of +0.4. With 4 tfac, the Sn atom has moved 5.5 Å from its site, and is already partly removed. By a learned potential, the surface with 4 tfac on its Sn atom and 4 F fewer is metastable by about 0.2 eV. Its own record lists a doubt.", "r²SCAN+rVV10": 3.79, "HSE06-D3(BJ)": 3.54, "rev-vdW-DF2": 2.91, "RPBE": 0.2, "ωB97M-V": 3.78}, {"member": "ZnF₂(110)", "note": "[Zn with 2 tfac] → [vacancy] + Zn(tfac)₂. With 2 tfac, 1 of the surface's own F has gone to a new site, and that state's energy includes this, on which the methods can differ much. With 2 tfac, a ligand is mainly bonded to a neighbouring Zn atom. By a learned potential, the surface with 2 tfac on its Zn atom and 2 F fewer is metastable by about 0.9 eV. In r²SCAN+rVV10 the vacancy can heal by 0.7 eV.", "r²SCAN+rVV10": 3.47, "HSE06-D3(BJ)": 2.63, "rev-vdW-DF2": 2.33, "RPBE": -1.2, "ωB97M-V": 3.25}, {"member": "fluorinated bixbyite In₂O₃(111), with 3.4 F per nm²", "note": "[In with 3 tfac] → [vacancy] + In(tfac)₃. With 3 tfac, 3 of the surface's own F have gone to new sites, and that state's energy includes this, on which the methods can differ much. By a learned potential, the surface with 3 tfac on its In atom and 3 F fewer is metastable by about 1.0 eV.", "r²SCAN+rVV10": 4.34, "HSE06-D3(BJ)": 4.1, "rev-vdW-DF2": 2.96, "ωB97M-V": 4.57}, {"member": "fluorinated monoclinic HfO₂(-111), with 18.3 F per nm²", "note": "[Hf with 4 tfac] → [vacancy] + Hf(tfac)₄. It starts from a rebuilt surface, 1.19 eV below the prepared one in r²SCAN+rVV10, in which the Hf atom has already come out onto the surface, 6.3 Å from its site, and has 6 F as neighbours. An O and an F have also traded sites 8 Å from that atom, which gives 0.2 eV of that gain. With 4 tfac, 1 of the surface's own O has changed site. That state's energy includes this, on which the methods can differ much. With 4 tfac, the Hf atom has moved 6.5 Å from its place in the rebuilt surface. With 4 tfac, a ligand is mainly bonded to a neighbouring Hf atom. The whole face can rebuild to a lower form. Its own record lists a doubt.", "r²SCAN+rVV10": 3.5, "HSE06-D3(BJ)": 3.2, "rev-vdW-DF2": 2.44, "ωB97M-V": 3.6}, {"member": "fluorinated monoclinic ZrO₂(-111), with 18.0 F per nm²", "note": "[Zr with 4 tfac] → [vacancy] + Zr(tfac)₄. It starts from a rebuilt surface, 0.85 eV below the prepared one in r²SCAN+rVV10, in which the Zr atom has already come out onto the surface, 6.4 Å from its site, and has 6 F as neighbours. An O and an F have also traded sites 8 Å from that atom, which gives 0.2 eV of that gain. With 4 tfac, 1 of the surface's own O has changed site. That state's energy includes this, on which the methods can differ much. With 4 tfac, the Zr atom has moved 6.6 Å from its place in the rebuilt surface. With 4 tfac, a ligand is mainly bonded to a neighbouring Zr atom. By a learned potential, the surface with 4 tfac on its Zr atom and 4 F fewer is metastable by about 0.5 eV. The whole face can rebuild to a lower form. Its own record lists a doubt.", "r²SCAN+rVV10": 3.29, "HSE06-D3(BJ)": 3.16, "rev-vdW-DF2": 2.39, "ωB97M-V": 3.43}, {"member": "fluorinated rutile SnO₂(110), with 9.3 F per nm²", "note": "[Sn with 4 tfac] → [vacancy] + Sn(tfac)₄. With 4 tfac, 2 of the surface's own O have changed site. That state's energy includes this, on which the methods can differ much. With 4 tfac, the Sn atom has moved 5.7 Å from its site, and is already partly removed. By a learned potential, the surface with 4 tfac on its Sn atom and 4 F fewer is metastable by about 0.2 eV. Its own record lists a doubt.", "r²SCAN+rVV10": 4.39, "HSE06-D3(BJ)": 4.3, "rev-vdW-DF2": 3.27, "RPBE": -0.9, "ωB97M-V": 4.77}, {"member": "fluorinated wurtzite ZnO(10-10), with 11.9 F per nm²", "note": "[Zn with 2 tfac] → [vacancy] + Zn(tfac)₂. With 2 tfac, 1 of the surface's own F has gone to a new site, and that state's energy includes this, on which the methods can differ much. Around the vacancy, 1 of the surface's own O has changed site. That state's energy includes this, on which the methods can differ much. The whole face can rebuild to a lower form. Its own record lists a doubt.", "r²SCAN+rVV10": 2.75, "HSE06-D3(BJ)": 2.12, "rev-vdW-DF2": 1.73, "ωB97M-V": 2.68}, {"member": "fluorinated β-Ga₂O₃(010), with 11.6 F per nm²", "note": "[Ga with 3 tfac] → [vacancy] + Ga(tfac)₃. With 3 tfac, a ligand is mainly bonded to a neighbouring Ga atom. By a learned potential, the surface with 3 tfac on its Ga atom and 3 F fewer is metastable by about 1.6 eV. In r²SCAN+rVV10 the vacancy can heal by 1.2 eV. The whole face can rebuild to a lower form. Its own record lists a doubt.", "r²SCAN+rVV10": 4.02, "HSE06-D3(BJ)": 3.3, "rev-vdW-DF2": 2.69, "ωB97M-V": 4.25}, {"member": "α-AlF₃(01-12) at its fivefold site", "note": "[Al with 3 tfac] → [vacancy] + Al(tfac)₃. By a learned potential, the surface with 3 tfac on its Al atom and 3 F fewer is metastable by about 2.5 eV. In r²SCAN+rVV10 the vacancy can heal by 0.7 eV.", "r²SCAN+rVV10": 3.9, "HSE06-D3(BJ)": 2.99, "rev-vdW-DF2": 2.77, "ωB97M-V": 3.72}, {"member": "α-AlF₃(01-12) at its sixfold site", "note": "[Al with 3 tfac] → [vacancy] + Al(tfac)₃. With 3 tfac, the Al atom has moved 2.1 Å from its site, and is already partly removed. By a learned potential, the surface with 3 tfac on its Al atom and 3 F fewer is metastable by about 1.5 eV. In r²SCAN+rVV10 the vacancy can heal by 0.8 eV. Its own record lists a doubt.", "r²SCAN+rVV10": 4.83, "HSE06-D3(BJ)": 4.05, "rev-vdW-DF2": 3.64, "ωB97M-V": 4.7}, {"member": "α-AlF₃(01-12) with one added AlF₃ unit", "note": "[Al with 3 tfac] → [vacancy] + Al(tfac)₃. By a learned potential, the surface with 3 tfac on its Al atom and 3 F fewer is metastable by about 0.9 eV.", "r²SCAN+rVV10": 3.97, "HSE06-D3(BJ)": 3.24, "rev-vdW-DF2": 2.99, "RPBE": -0.25, "ωB97M-V": 3.81}, {"member": "β-ZrF₄(100)", "note": "[Zr with 4 tfac] → [vacancy] + Zr(tfac)₄. With 4 tfac, the Zr atom has moved 2.8 Å from its site, and is already partly removed. By a learned potential, the surface with 4 tfac on its Zr atom and 4 F fewer is metastable by about 1.1 eV. Its own record lists a doubt.", "r²SCAN+rVV10": 3.42, "HSE06-D3(BJ)": 2.66, "rev-vdW-DF2": 2.16, "RPBE": -3.05, "ωB97M-V": 3.62}, {"member": "β-ZrF₄(100) with one added ZrF₄ unit", "note": "[Zr with 4 tfac] → [vacancy] + Zr(tfac)₄. It starts from a rebuilt surface, 0.06 eV below the prepared one in r²SCAN+rVV10, in which the Zr atom has 6 F as neighbours. HSE06-D3(BJ), rev-vdW-DF2 and above all RPBE put the prepared surface below the rebuilt one, which shifts their values wherever only one side is rebuilt. With 4 tfac, the Zr atom has moved 2.2 Å from its place in the rebuilt surface, and is already partly removed. By a learned potential, the surface with 4 tfac on its Zr atom and 4 F fewer is metastable by about 0.2 eV. Its own record lists a doubt.", "r²SCAN+rVV10": 2.72, "HSE06-D3(BJ)": 2.27, "rev-vdW-DF2": 1.84, "ωB97M-V": 2.8}]}, {"quantity": "the energy of the whole removal from this site, in eV", "methods_and_checks": ["A model of a step in thermal atomic layer etching. Materials and reagents are varied systematically, so this pair needn't be a known or workable etch. Each value is the energy of its equation's right side less the left, so a large positive one is a very unfavourable step. What isn't in square brackets is a gas. Each gas is the one written molecule, though some would condense or form dimers, as those of Al and Ga do strongly. Plane-wave PAW DFT, with no zero-point terms. Learned potentials proposed the structures, r²SCAN+rVV10 converged them, and any other method is a single point on those. RPBE has no dispersion term, so can put a state that dispersion binds, as it does a large adsorbed molecule, far too high. This sort missed our check against the temperatures at which chlorosilanes and TiCl₄ begin to etch fluoride powders, which tests only an order. Over 17 cases, the energy of an atom's whole removal from one flat face in r²SCAN+rVV10 put 28 of 38 like pairs (74%) in the measured order, where the mark was 75% and chance gives 50%. Those cases rest on seven slabs, and no other ligand or sort of surface was tested. With two or more ligands on the atom, one search alone can miss a far lower form. "], "members": [{"member": "GaF₃(01-12) at its fivefold site", "note": "[surface] + 3 Htfac → [vacancy] + Ga(tfac)₃ + 3 HF. In r²SCAN+rVV10 the vacancy can heal by 1.1 eV.", "r²SCAN+rVV10": 3.34, "HSE06-D3(BJ)": 2.96, "rev-vdW-DF2": 2.72, "RPBE": 2.1, "ωB97M-V": 3.02}, {"member": "HfF₄(100)", "note": "[surface] + 4 Htfac → [vacancy] + Hf(tfac)₄ + 4 HF. Its own record lists a doubt.", "r²SCAN+rVV10": 3.3, "HSE06-D3(BJ)": 3.01, "rev-vdW-DF2": 2.77, "RPBE": 2.48, "ωB97M-V": 2.93}, {"member": "InF₃(01-12)", "note": "[surface] + 3 Htfac → [vacancy] + In(tfac)₃ + 3 HF. Its own record lists a doubt.", "r²SCAN+rVV10": 3.02, "HSE06-D3(BJ)": 2.69, "RPBE": 1.85, "ωB97M-V": 2.71}, {"member": "LaF₃(0001)", "note": "[surface] + 3 Htfac → [vacancy] + La(tfac)₃ + 3 HF. Its own record lists a doubt.", "r²SCAN+rVV10": 5.44, "HSE06-D3(BJ)": 4.83, "rev-vdW-DF2": 4.68, "RPBE": 2.84, "ωB97M-V": 5.28}, {"member": "LiF(100)", "note": "[surface] + Htfac → [vacancy] + Li(tfac) + HF.", "r²SCAN+rVV10": 3.31, "HSE06-D3(BJ)": 3.3, "rev-vdW-DF2": 3.01, "RPBE": 2.45, "ωB97M-V": 3.16}, {"member": "MgF₂(110)", "note": "[surface] + 2 Htfac → [vacancy] + Mg(tfac)₂ + 2 HF. In r²SCAN+rVV10 the vacancy can heal by 1.0 eV.", "r²SCAN+rVV10": 4.51, "HSE06-D3(BJ)": 4.21, "rev-vdW-DF2": 3.98, "RPBE": 3.08, "ωB97M-V": 4.21}, {"member": "ScF₃(100) at its fivefold site", "note": "[surface] + 3 Htfac → [vacancy] + Sc(tfac)₃ + 3 HF. In r²SCAN+rVV10 the vacancy can heal by 0.5 eV. Its own record lists a doubt.", "r²SCAN+rVV10": 3.6, "HSE06-D3(BJ)": 4.05, "rev-vdW-DF2": 3.66, "RPBE": 4.08, "ωB97M-V": 3.41}, {"member": "SnF₄(001)", "note": "[surface] + 4 Htfac → [vacancy] + Sn(tfac)₄ + 4 HF. Its own record lists a doubt.", "r²SCAN+rVV10": 4.42, "HSE06-D3(BJ)": 4.19, "rev-vdW-DF2": 3.52, "RPBE": 3.27, "ωB97M-V": 4.0}, {"member": "ZnF₂(110)", "note": "[surface] + 2 Htfac → [vacancy] + Zn(tfac)₂ + 2 HF. In r²SCAN+rVV10 the vacancy can heal by 0.7 eV.", "r²SCAN+rVV10": 2.86, "HSE06-D3(BJ)": 2.42, "RPBE": 1.26, "ωB97M-V": 2.62}, {"member": "fluorinated bixbyite In₂O₃(111), with 3.4 F per nm²", "note": "[surface] + 3 Htfac → [vacancy] + In(tfac)₃ + 3 HF.", "r²SCAN+rVV10": 4.81, "HSE06-D3(BJ)": 4.45, "rev-vdW-DF2": 4.15, "RPBE": 3.24, "ωB97M-V": 4.72}, {"member": "fluorinated monoclinic HfO₂(-111), with 18.3 F per nm²", "note": "[surface] + 4 Htfac → [vacancy] + Hf(tfac)₄ + 4 HF. It starts from a rebuilt surface, 1.19 eV below the prepared one in r²SCAN+rVV10, in which the Hf atom has already come out onto the surface, 6.3 Å from its site, and has 6 F as neighbours. An O and an F have also traded sites 8 Å from that atom, which gives 0.2 eV of that gain. The whole face can rebuild to a lower form. Its own record lists a doubt.", "r²SCAN+rVV10": 2.43, "HSE06-D3(BJ)": 2.37, "rev-vdW-DF2": 2.27, "RPBE": 2.7, "ωB97M-V": 2.11}, {"member": "fluorinated monoclinic ZrO₂(-111), with 18.0 F per nm²", "note": "[surface] + 4 Htfac → [vacancy] + Zr(tfac)₄ + 4 HF. It starts from a rebuilt surface, 0.85 eV below the prepared one in r²SCAN+rVV10, in which the Zr atom has already come out onto the surface, 6.4 Å from its site, and has 6 F as neighbours. An O and an F have also traded sites 8 Å from that atom, which gives 0.2 eV of that gain. The whole face can rebuild to a lower form. Its own record lists a doubt.", "r²SCAN+rVV10": 2.38, "HSE06-D3(BJ)": 2.33, "rev-vdW-DF2": 2.22, "RPBE": 2.63, "ωB97M-V": 2.09}, {"member": "fluorinated rutile SnO₂(110), with 9.3 F per nm²", "note": "[surface] + 4 Htfac → [vacancy] + Sn(tfac)₄ + 4 HF. Its own record lists a doubt.", "r²SCAN+rVV10": 5.81, "HSE06-D3(BJ)": 5.88, "rev-vdW-DF2": 4.93, "RPBE": 4.47, "ωB97M-V": 5.69}, {"member": "fluorinated wurtzite ZnO(10-10), with 11.9 F per nm²", "note": "[surface] + 2 Htfac → [vacancy] + Zn(tfac)₂ + 2 HF. Around the vacancy, 1 of the surface's own O has changed site. That state's energy includes this, on which the methods can differ much. The whole face can rebuild to a lower form. Its own record lists a doubt.", "HSE06-D3(BJ)": 1.43, "rev-vdW-DF2": 1.37, "RPBE": 0.84, "ωB97M-V": 1.44}, {"member": "fluorinated β-Ga₂O₃(010), with 11.6 F per nm²", "note": "[surface] + 3 Htfac → [vacancy] + Ga(tfac)₃ + 3 HF. In r²SCAN+rVV10 the vacancy can heal by 1.2 eV. The whole face can rebuild to a lower form. Its own record lists a doubt.", "r²SCAN+rVV10": 3.55, "HSE06-D3(BJ)": 3.08, "rev-vdW-DF2": 2.97, "RPBE": 2.03, "ωB97M-V": 3.38}, {"member": "α-AlF₃(01-12) at its fivefold site", "note": "[surface] + 3 Htfac → [vacancy] + Al(tfac)₃ + 3 HF. In r²SCAN+rVV10 the vacancy can heal by 0.7 eV.", "r²SCAN+rVV10": 4.34, "HSE06-D3(BJ)": 3.93, "rev-vdW-DF2": 3.73, "RPBE": 2.99, "ωB97M-V": 3.96}, {"member": "α-AlF₃(01-12) at its sixfold site", "note": "[surface] + 3 Htfac → [vacancy] + Al(tfac)₃ + 3 HF. In r²SCAN+rVV10 the vacancy can heal by 0.8 eV. Its own record lists a doubt.", "r²SCAN+rVV10": 4.4, "HSE06-D3(BJ)": 4.0, "rev-vdW-DF2": 3.79, "RPBE": 3.07, "ωB97M-V": 4.02}, {"member": "α-AlF₃(01-12) with one added AlF₃ unit", "note": "[surface] + 3 Htfac → [vacancy] + Al(tfac)₃ + 3 HF.", "r²SCAN+rVV10": 2.15, "HSE06-D3(BJ)": 1.89, "rev-vdW-DF2": 1.83, "RPBE": 1.57, "ωB97M-V": 1.82}, {"member": "β-ZrF₄(100)", "note": "[surface] + 4 Htfac → [vacancy] + Zr(tfac)₄ + 4 HF. Its own record lists a doubt.", "r²SCAN+rVV10": 3.17, "HSE06-D3(BJ)": 2.97, "rev-vdW-DF2": 2.69, "RPBE": 2.39, "ωB97M-V": 2.87}, {"member": "β-ZrF₄(100) with one added ZrF₄ unit", "note": "[surface] + 4 Htfac → [vacancy] + Zr(tfac)₄ + 4 HF. It starts from a rebuilt surface, 0.06 eV below the prepared one in r²SCAN+rVV10, in which the Zr atom has 6 F as neighbours. HSE06-D3(BJ), rev-vdW-DF2 and above all RPBE put the prepared surface below the rebuilt one, which shifts their values wherever only one side is rebuilt. Its own record lists a doubt.", "r²SCAN+rVV10": 1.82, "HSE06-D3(BJ)": 1.41, "rev-vdW-DF2": 1.34, "ωB97M-V": 1.5}]}, {"quantity": "the energy of the whole removal from the bulk crystal, in eV", "methods_and_checks": ["A model of a step in thermal atomic layer etching. Materials and reagents are varied systematically, so this pair needn't be a known or workable etch. Each value is the energy of its equation's right side less the left, so a large positive one is a very unfavourable step. What isn't in square brackets is a gas. Each gas is the one written molecule, though some would condense or form dimers, as those of Al and Ga do strongly. Plane-wave PAW DFT, with no zero-point terms. Learned potentials proposed the structures, r²SCAN+rVV10 converged them, and any other method is a single point on those. RPBE has no dispersion term, so can put a state that dispersion binds, as it does a large adsorbed molecule, far too high. This sort missed our check against the temperatures at which chlorosilanes and TiCl₄ begin to etch fluoride powders, which tests only an order. Over 17 cases, the energy of an atom's whole removal from one flat face in r²SCAN+rVV10 put 28 of 38 like pairs (74%) in the measured order, where the mark was 75% and chance gives 50%. Those cases rest on seven slabs, and no other ligand or sort of surface was tested. With two or more ligands on the atom, one search alone can miss a far lower form. "], "members": [{"member": "GaF₃(01-12) at its fivefold site", "note": "[Ga's share of the crystal] + 3 Htfac → Ga(tfac)₃ + 3 HF. It doesn't depend on the face.", "r²SCAN+rVV10": 1.51, "HSE06-D3(BJ)": 1.26, "rev-vdW-DF2": 1.2, "RPBE": 0.96, "ωB97M-V": 1.23}, {"member": "HfF₄(100)", "note": "[Hf's share of the crystal] + 4 Htfac → Hf(tfac)₄ + 4 HF. It doesn't depend on the face. Its own record lists a doubt.", "r²SCAN+rVV10": 2.38, "HSE06-D3(BJ)": 2.17, "rev-vdW-DF2": 2.05, "RPBE": 2.16, "ωB97M-V": 2.02}, {"member": "InF₃(01-12)", "note": "[In's share of the crystal] + 3 Htfac → In(tfac)₃ + 3 HF. It doesn't depend on the face. Its own record lists a doubt.", "r²SCAN+rVV10": 1.83, "HSE06-D3(BJ)": 1.61, "rev-vdW-DF2": 1.55, "RPBE": 1.3, "ωB97M-V": 1.55}, {"member": "LaF₃(0001)", "note": "[La's share of the crystal] + 3 Htfac → La(tfac)₃ + 3 HF. It doesn't depend on the face. Its own record lists a doubt.", "r²SCAN+rVV10": 3.71, "HSE06-D3(BJ)": 3.37, "rev-vdW-DF2": 3.28, "RPBE": 2.18, "ωB97M-V": 3.51}, {"member": "LiF(100)", "note": "[Li's share of the crystal] + Htfac → Li(tfac) + HF. It doesn't depend on the face.", "r²SCAN+rVV10": 2.15, "HSE06-D3(BJ)": 2.2, "rev-vdW-DF2": 1.95, "RPBE": 1.53, "ωB97M-V": 2.02}, {"member": "MgF₂(110)", "note": "[Mg's share of the crystal] + 2 Htfac → Mg(tfac)₂ + 2 HF. It doesn't depend on the face.", "r²SCAN+rVV10": 2.68, "HSE06-D3(BJ)": 2.5, "rev-vdW-DF2": 2.38, "RPBE": 1.75, "ωB97M-V": 2.43}, {"member": "ScF₃(100) at its fivefold site", "note": "[Sc's share of the crystal] + 3 Htfac → Sc(tfac)₃ + 3 HF. It doesn't depend on the face. Its own record lists a doubt.", "r²SCAN+rVV10": 2.33, "HSE06-D3(BJ)": 2.21, "rev-vdW-DF2": 2.15, "RPBE": 1.99, "ωB97M-V": 2.11}, {"member": "SnF₄(001)", "note": "[Sn's share of the crystal] + 4 Htfac → Sn(tfac)₄ + 4 HF. It doesn't depend on the face. Its own record lists a doubt.", "r²SCAN+rVV10": 1.99, "HSE06-D3(BJ)": 1.89, "rev-vdW-DF2": 1.71, "RPBE": 2.1, "ωB97M-V": 1.67}, {"member": "ZnF₂(110)", "note": "[Zn's share of the crystal] + 2 Htfac → Zn(tfac)₂ + 2 HF. It doesn't depend on the face.", "HSE06-D3(BJ)": 1.41, "rev-vdW-DF2": 1.32, "RPBE": 0.71, "ωB97M-V": 1.49}, {"member": "α-AlF₃(01-12) at its fivefold site", "note": "[Al's share of the crystal] + 3 Htfac → Al(tfac)₃ + 3 HF. It doesn't depend on the face.", "r²SCAN+rVV10": 2.07, "HSE06-D3(BJ)": 1.84, "RPBE": 1.56, "ωB97M-V": 1.76}, {"member": "α-AlF₃(01-12) at its sixfold site", "note": "[Al's share of the crystal] + 3 Htfac → Al(tfac)₃ + 3 HF. It doesn't depend on the face. Its own record lists a doubt.", "r²SCAN+rVV10": 2.07, "HSE06-D3(BJ)": 1.84, "RPBE": 1.56, "ωB97M-V": 1.76}, {"member": "α-AlF₃(01-12) with one added AlF₃ unit", "note": "[Al's share of the crystal] + 3 Htfac → Al(tfac)₃ + 3 HF. It doesn't depend on the face.", "r²SCAN+rVV10": 2.07, "HSE06-D3(BJ)": 1.84, "RPBE": 1.56, "ωB97M-V": 1.76}, {"member": "β-ZrF₄(100)", "note": "[Zr's share of the crystal] + 4 Htfac → Zr(tfac)₄ + 4 HF. It doesn't depend on the face. Its own record lists a doubt.", "HSE06-D3(BJ)": 2.16, "rev-vdW-DF2": 2.02, "RPBE": 2.12, "ωB97M-V": 2.0}, {"member": "β-ZrF₄(100) with one added ZrF₄ unit", "note": "[Zr's share of the crystal] + 4 Htfac → Zr(tfac)₄ + 4 HF. It doesn't depend on the face. Its own record lists a doubt.", "HSE06-D3(BJ)": 2.16, "rev-vdW-DF2": 2.02, "RPBE": 2.12, "ωB97M-V": 2.0}]}]}